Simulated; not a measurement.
{"formula": "Y2FeCo2", "space_group": "Immm", "property": "Bader charges", "method": {"name": "r²SCAN, with Bader's analysis of the density", "program": "our DFT code", "known_error": "In our tests on over 100 crystals, our DFT code's and VASP's mean charges of an element differed by 0.01 e in the median, and by about 0.3 e at most, in perchlorates, where our DFT code's match a calculation with all the electrons."}, "notes": ["A Bader charge is not an oxidation state: in a salt it's usually smaller, and in an alloy it also counts how the atoms share the space.", "Our own script averages the atoms' charges, and gives any maximum of the density on a bond between two like atoms of a non-metal or metalloid to those atoms.", "Electrons between the atoms, as in an electride, count as an atom's unless the density has a maximum there.", "The remaining notes are on the crystal's structure and ground state.", "r²SCAN puts the magnetic metals Cr, Fe and Co too low in energy beside many of their compounds, so one that has been made can seem unstable, most of all where that element is among its competing phases.", "r²SCAN can give a metal moments that are too large, or that the real one lacks, and can choose the wrong order."], "values": {"mean_charges_e": {"Y": 1.48, "Fe": -0.59, "Co": -1.18}, "mean_basin_volumes_Å3": {"Y": 16.1, "Fe": 19.0, "Co": 19.6}}, "structure": {"cell": {"a": 4.019, "b": 5.198, "c": 8.656}, "sites": [["Y", "4i", 0, 0, 0.2995], ["Fe", "2b", 0, 0.5, 0.5], ["Co", "4g", 0, 0.2677, 0]], "relaxed_in": "r²SCAN", "starting_structure": "a calculated one from the Alexandria database"}, "ground_state": {"method": "r²SCAN", "program": "our DFT code", "energy_above_hull_meV_per_atom": 56, "magnetic_order": "antiferromagnetic"}, "run_times": {"this_property": ["Our DFT code, r²SCAN single point with Bader charges (10 atoms, 480 k-points, spin-polarised): 24 s on 16 vCPUs (AMD EPYC)."]}}